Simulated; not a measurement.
{"material": "amorphous ScTaO₄ on GaAs", "family": "amorphous insulators on silicon, germanium and other cubic channels", "design": {"channel": "GaAs", "host": "Sc", "guest": "Ta", "share": 0.5, "nitrogen": 0}, "what": "one periodic stack of amorphous ScTaO₄ and GaAs(001), with two interfaces", "formula": "Ga48Sc21Ta21As40O96", "method": "A stack is periodic, with two abrupt interfaces on GaAs(001), and has no native oxide, interlayer, hydrogen or fixed charge. Both of the channel's faces end in Ga. The insulator has just enough extra anions to take the electrons of the faces' cut bonds. The insulator was melted and quenched between the faces by the learned potential PET-MAD, with every mass set to 25 u, under restraints that keep the channel whole, its back bonds free of anions, the anions apart and the film unpolarised. Then r²SCAN relaxed it for up to about eight steps at one k-point, with the channel's inner planes held, and lined up the two sides by the potentials at their atoms. The insulator's edges are medians over 6 cells of the glass alone, which PET-MAD quenched and r²SCAN relaxed. They are from PBE0 with 1/ε∞ of exact exchange, in one snapshot of PET-MAD's zero-point and 300 K vibrations. The channel's edges are HSE06's at r²SCAN's lattice, with the valence edge raised as spin–orbit coupling raises r²SCAN's. The code is our DFT code, but for the channel's lattice and spin–orbit shift and the glass's ε∞, which are VASP's.", "check_against_measurements": {"summary": "This method failed its check, against internal photoemission from one group on 12 channels and photoemission from seven groups on silicon. Between channels, a change in the insulator's conduction edge over the channel's valence edge was 0.68 eV off (root mean square), where 0.5 was allowed and predicting no change gives 0.70. A change of insulator was 0.69 eV off for electrons, against 0.64, and 0.87 for holes, against 0.92. Without silica, both were about twice as far off as predicting no change. Against internal photoemission, the conduction edges of insulators other than silica lay 0.5 eV too low on silicon, on average, and 0.5 eV too high on germanium. Barriers for holes were 0.7 eV too high on average, and Al₂O₃'s and HfO₂'s on silicon 0.9 to 2.3 eV too high. Nine of the alloy channels weren't compared, SiGe among them. The channel's gap, which the barrier for electrons subtracts, is unchecked, as are the density, the permittivity and the bonds.", "properties": {}}, "caveats": ["The potential feels no long-range field, and it sets where the ions near the interface end up, and so the interface's dipole. Melting eight pairs again in r²SCAN moved their mean barriers by up to 0.7 eV, and the standard errors leave that out.", "A stack has a gap if r²SCAN gives it over 0.3 eV at its one k-point. The others are averaged in, and the mean is unsound if they are the majority.", "By our own rule, a cell is partly crystallised if its cations' strongest Bragg peak is over half a perfect crystal's. Glassy ones have 0.15 to 0.4 of it, and some lie between.", "The hybrid's gaps of these glasses can miss those of real films by about 2 eV either way. Silica's is 9.9 eV against a measured 8.9 (Afanas'ev and Stesmans, 2000)."], "this_stack": {"electron_barrier_ev": 1.728, "hole_barrier_ev": 2.786, "r2scan_gap_at_one_k_point_ev": 1.895}, "mean_of_all_stacks": {"electron_barrier_ev": 1.449, "hole_barrier_ev": 3.064, "percent_with_a_gap": 100.0}, "partly_crystallised": false, "strongest_bragg_peak_of_the_cations": 0.266, "mean_atom_of_the_channel_faces": {"bonds_to_insulator_anions": 2.0, "bonds_to_insulator_cations": 0.0, "bonds_along_the_face": 0.0, "share_with_under_four_bonds": 0.0}, "largest_force_left_ev_angstrom": 0.077, "quench_ps": 13.8, "structure_from_learned_potential": {"lattice_angstrom": [[11.336, 0.0, 0.0], [0.0, 11.336, 0.0], [0.0, 0.0, 31.606]], "sites_fractional": [["Ga", 0.9953, 0.9608, 0.4601], ["Ga", 0.279, 0.2777, 0.4486], ["Ga", 0.9654, 0.4722, 0.4459], ["Ga", 0.2772, 0.7473, 0.4558], ["Ga", 0.4678, 0.9779, 0.447], ["Ga", 0.762, 0.2471, 0.4342], ["Ga", 0.4928, 0.4824, 0.4382], ["Ga", 0.7495, 0.802, 0.4562], ["As", 0.126, 0.3787, 0.4041], ["As", 0.3663, 0.1248, 0.4048], ["As", 0.1271, 0.8573, 0.4101], ["As", 0.3781, 0.6273, 0.402], ["As", 0.6248, 0.367, 0.396], ["As", 0.8949, 0.1089, 0.4041], ["As", 0.6232, 0.8876, 0.4026], ["As", 0.8595, 0.6339, 0.4111], ["Ga", 0.0035, 0.2476, 0.359], ["Ga", 0.239, 0.9929, 0.3612], ["Ga", 0.9982, 0.7443, 0.3623], ["Ga", 0.2486, 0.5032, 0.3583], ["Ga", 0.4939, 0.2419, 0.3566], ["Ga", 0.7557, 0.0056, 0.3582], ["Ga", 0.5043, 0.7526, 0.3584], ["Ga", 0.7522, 0.506, 0.3588], ["As", 0.125, 0.125, 0.3139], ["As", 0.375, 0.375, 0.3139], ["As", 0.125, 0.625, 0.3139], ["As", 0.375, 0.875, 0.3139], ["As", 0.625, 0.125, 0.3139], ["As", 0.875, 0.375, 0.3139], ["As", 0.625, 0.625, 0.3139], ["As", 0.875, 0.875, 0.3139], ["Ga", 0.0, 0.0, 0.269], ["Ga", 0.25, 0.25, 0.269], ["Ga", 0.0, 0.5, 0.269], ["Ga", 0.25, 0.75, 0.269], ["Ga", 0.5, 0.0, 0.269], ["Ga", 0.75, 0.25, 0.269], ["Ga", 0.5, 0.5, 0.269], ["Ga", 0.75, 0.75, 0.269], ["As", 0.125, 0.375, 0.2242], ["As", 0.375, 0.125, 0.2242], ["As", 0.125, 0.875, 0.2242], ["As", 0.375, 0.625, 0.2242], ["As", 0.625, 0.375, 0.2242], ["As", 0.875, 0.125, 0.2242], ["As", 0.625, 0.875, 0.2242], ["As", 0.875, 0.625, 0.2242], ["Ga", 0.0, 0.25, 0.1793], ["Ga", 0.25, 0.0, 0.1793], ["Ga", 0.0, 0.75, 0.1793], ["Ga", 0.25, 0.5, 0.1793], ["Ga", 0.5, 0.25, 0.1793], ["Ga", 0.75, 0.0, 0.1793], ["Ga", 0.5, 0.75, 0.1793], ["Ga", 0.75, 0.5, 0.1793], ["As", 0.125, 0.125, 0.1345], ["As", 0.375, 0.375, 0.1345], ["As", 0.125, 0.625, 0.1345], ["As", 0.375, 0.875, 0.1345], ["As", 0.625, 0.125, 0.1345], ["As", 0.875, 0.375, 0.1345], ["As", 0.625, 0.625, 0.1345], ["As", 0.875, 0.875, 0.1345], ["Ga", 0.0037, 0.0003, 0.0898], ["Ga", 0.2439, 0.2526, 0.0907], ["Ga", 0.0011, 0.5023, 0.0878], ["Ga", 0.2518, 0.7447, 0.0872], ["Ga", 0.5062, 0.9979, 0.092], ["Ga", 0.7461, 0.2484, 0.0898], ["Ga", 0.5006, 0.5016, 0.0872], ["Ga", 0.7516, 0.7476, 0.0891], ["As", 0.1176, 0.3688, 0.0421], ["As", 0.3781, 0.1257, 0.0527], ["As", 0.1266, 0.8744, 0.0429], ["As", 0.381, 0.6269, 0.0375], ["As", 0.6214, 0.3694, 0.0423], ["As", 0.8758, 0.126, 0.0476], ["As", 0.6306, 0.8788, 0.0454], ["As", 0.8767, 0.6289, 0.0416], ["Ga", 0.9533, 0.2746, 0.9987], ["Ga", 0.2714, 0.9958, 0.0067], ["Ga", 0.9805, 0.7783, 0.997], ["Ga", 0.2684, 0.4673, 0.0003], ["Ga", 0.4798, 0.2489, 0.0014], ["Ga", 0.777, 0.9846, 0.0016], ["Ga", 0.4844, 0.7964, 0.9975], ["Ga", 0.7567, 0.4886, 0.9999], ["O", 0.679, 0.2536, 0.8998], ["O", 0.3505, 0.339, 0.9753], ["O", 0.0854, 0.3609, 0.8123], ["O", 0.1144, 0.9367, 0.8888], ["O", 0.2063, 0.5999, 0.7711], ["O", 0.8707, 0.8797, 0.4851], ["O", 0.8474, 0.2995, 0.7344], ["Sc", 0.7288, 0.3537, 0.6106], ["O", 0.7149, 0.077, 0.959], ["O", 0.6229, 0.2809, 0.7357], ["O", 0.347, 0.1918, 0.7433], ["Ta", 0.7388, 0.3681, 0.8622], ["Sc", 0.7831, 0.8615, 0.5516], ["O", 0.1902, 0.2976, 0.9042], ["O", 0.19, 0.0493, 0.5892], ["O", 0.1326, 0.5446, 0.5752], ["Sc", 0.4292, 0.0403, 0.7171], ["O", 0.3398, 0.4943, 0.548], ["O", 0.8588, 0.0254, 0.887], ["Ta", 0.3459, 0.4884, 0.767], ["O", 0.1553, 0.8037, 0.5653], ["Sc", 0.1771, 0.4313, 0.5229], ["Ta", 0.6447, 0.6494, 0.6021], ["O", 0.5224, 0.0765, 0.7831], ["O", 0.7914, 0.735, 0.902], ["O", 0.0661, 0.8844, 0.7597], ["Ta", 0.3803, 0.7539, 0.6574], ["O", 0.6938, 0.1653, 0.478], ["Sc", 0.1895, 0.2187, 0.7778], ["Ta", 0.7364, 0.3876, 0.7644], ["O", 0.7995, 0.6927, 0.5756], ["O", 0.7464, 0.5504, 0.6348], ["O", 0.8848, 0.2838, 0.8759], ["O", 0.3896, 0.3881, 0.4711], ["O", 0.8454, 0.0622, 0.7099], ["O", 0.566, 0.5199, 0.4895], ["Sc", 0.9165, 0.5894, 0.6114], ["Ta", 0.0017, 0.9953, 0.7193], ["Sc", 0.7303, 0.1961, 0.6919], ["Ta", 0.6094, 0.9645, 0.8147], ["Sc", 0.4826, 0.9836, 0.9205], ["O", 0.8592, 0.3878, 0.9753], ["O", 0.4549, 0.9196, 0.6576], ["O", 0.5702, 0.8064, 0.9458], ["O", 0.5008, 0.2722, 0.5402], ["Sc", 0.9763, 0.3492, 0.6888], ["O", 0.6016, 0.0035, 0.8714], ["Sc", 0.8985, 0.8065, 0.7883], ["Ta", 0.4841, 0.4365, 0.5307], ["O", 0.634, 0.3324, 0.8151], ["Sc", 0.2991, 0.3047, 0.6913], ["O", 0.3652, 0.3664, 0.8057], ["O", 0.3321, 0.7073, 0.7093], ["O", 0.6272, 0.7991, 0.7269], ["O", 0.6828, 0.5284, 0.7456], ["O", 0.0214, 0.4822, 0.647], ["Ta", 0.3257, 0.0171, 0.6214], ["Ta", 0.0632, 0.8753, 0.6109], ["Sc", 0.6072, 0.0114, 0.6251], ["O", 0.8827, 0.8886, 0.9722], ["O", 0.0437, 0.7415, 0.9414], ["O", 0.7603, 0.6974, 0.8054], ["O", 0.9773, 0.4861, 0.7295], ["O", 0.6163, 0.0453, 0.6991], ["O", 0.2049, 0.265, 0.499], ["Ta", 0.1601, 0.4152, 0.6204], ["O", 0.6587, 0.8095, 0.5044], ["Ta", 0.0672, 0.5015, 0.7761], ["O", 0.4521, 0.0151, 0.5829], ["O", 0.8764, 0.4359, 0.5766], ["O", 0.5306, 0.6792, 0.6451], ["Ta", 0.7297, 0.9132, 0.7059], ["O", 0.3868, 0.9161, 0.9766], ["Sc", 0.2307, 0.8045, 0.7562], ["O", 0.053, 0.9694, 0.665], ["O", 0.5278, 0.6486, 0.8796], ["Ta", 0.2538, 0.6735, 0.5595], ["Ta", 0.2958, 0.2041, 0.9352], ["Sc", 0.5071, 0.8666, 0.5327], ["O", 0.6478, 0.1929, 0.632], ["O", 0.6876, 0.0306, 0.5617], ["O", 0.3107, 0.9364, 0.7333], ["O", 0.296, 0.6561, 0.6205], ["O", 0.9501, 0.1813, 0.9501], ["O", 0.4024, 0.7401, 0.5524], ["Ta", 0.8802, 0.3443, 0.527], ["Ta", 0.8137, 0.151, 0.9186], ["O", 0.017, 0.5247, 0.8838], ["Ta", 0.1283, 0.6214, 0.9123], ["O", 0.3509, 0.135, 0.6622], ["O", 0.3919, 0.8537, 0.4747], ["O", 0.5331, 0.8203, 0.8105], ["O", 0.2002, 0.3865, 0.7423], ["Sc", 0.8609, 0.629, 0.8504], ["O", 0.2498, 0.8717, 0.6384], ["O", 0.734, 0.8989, 0.6483], ["O", 0.2657, 0.8394, 0.8169], ["O", 0.0041, 0.7373, 0.6306], ["O", 0.1314, 0.2908, 0.6631], ["O", 0.384, 0.8797, 0.8828], ["O", 0.0944, 0.0289, 0.4957], ["O", 0.7274, 0.2872, 0.548], ["O", 0.9485, 0.7918, 0.8489], ["O", 0.3355, 0.0891, 0.8934], ["Sc", 0.1254, 0.1441, 0.5374], ["O", 0.7313, 0.5174, 0.8848], ["O", 0.444, 0.6101, 0.7906], ["O", 0.2488, 0.6574, 0.877], ["O", 0.5114, 0.0371, 0.5005], ["O", 0.223, 0.6463, 0.4986], ["O", 0.6159, 0.8146, 0.5836], ["O", 0.2078, 0.1116, 0.9703], ["O", 0.9592, 0.2102, 0.5351], ["Sc", 0.0485, 0.3495, 0.8734], ["O", 0.3096, 0.4183, 0.6427], ["Ta", 0.2443, 0.967, 0.8572], ["Sc", 0.3991, 0.7295, 0.8466], ["Sc", 0.6118, 0.6797, 0.7723], ["O", 0.4266, 0.4158, 0.7243], ["O", 0.1524, 0.3157, 0.5733], ["O", 0.5827, 0.5074, 0.5749], ["Sc", 0.4876, 0.257, 0.7763], ["Ta", 0.6161, 0.1472, 0.5278], ["O", 0.983, 0.6255, 0.7991], ["O", 0.1924, 0.5349, 0.9546], ["O", 0.8336, 0.4343, 0.8139], ["O", 0.2076, 0.0959, 0.8219], ["O", 0.0727, 0.1347, 0.7393], ["O", 0.9373, 0.9259, 0.5796], ["O", 0.8796, 0.8496, 0.7236], ["O", 0.6555, 0.5732, 0.9654], ["O", 0.8377, 0.3028, 0.6537], ["Sc", 0.9412, 0.8741, 0.9027], ["O", 0.0081, 0.455, 0.5032], ["Ta", 0.6456, 0.6742, 0.919], ["O", 0.4635, 0.159, 0.952], ["O", 0.7576, 0.9437, 0.7901], ["O", 0.8404, 0.3638, 0.4658]]}, "structure_after_r2scan": {"lattice_angstrom": [[11.336, 0.0, 0.0], [0.0, 11.336, 0.0], [0.0, 0.0, 31.606]], "sites_fractional": [["Ga", 0.9895, 0.9714, 0.4587], ["Ga", 0.2648, 0.2767, 0.4455], ["Ga", 0.9716, 0.4718, 0.4451], ["Ga", 0.2822, 0.76, 0.4521], ["Ga", 0.4716, 0.9873, 0.4483], ["Ga", 0.7598, 0.2562, 0.4359], ["Ga", 0.4764, 0.4823, 0.4441], ["Ga", 0.7454, 0.8009, 0.4552], ["As", 0.1206, 0.3778, 0.4005], ["As", 0.3668, 0.1273, 0.4045], ["As", 0.1256, 0.8653, 0.4101], ["As", 0.38, 0.6302, 0.4017], ["As", 0.6175, 0.375, 0.3998], ["As", 0.8892, 0.1143, 0.4045], ["As", 0.6209, 0.8904, 0.4024], ["As", 0.8611, 0.634, 0.4116], ["Ga", 0.9999, 0.246, 0.3578], ["Ga", 0.2412, 0.9951, 0.3609], ["Ga", 0.9984, 0.7458, 0.3624], ["Ga", 0.2502, 0.5043, 0.3581], ["Ga", 0.4964, 0.2449, 0.3576], ["Ga", 0.7547, 0.0058, 0.3583], ["Ga", 0.5056, 0.7539, 0.3581], ["Ga", 0.7501, 0.5061, 0.36], ["As", 0.125, 0.125, 0.3139], ["As", 0.375, 0.375, 0.3139], ["As", 0.125, 0.625, 0.3139], ["As", 0.375, 0.875, 0.3139], ["As", 0.625, 0.125, 0.3139], ["As", 0.875, 0.375, 0.3139], ["As", 0.625, 0.625, 0.3139], ["As", 0.875, 0.875, 0.3139], ["Ga", 0.0, 0.0, 0.269], ["Ga", 0.25, 0.25, 0.269], ["Ga", 0.0, 0.5, 0.269], ["Ga", 0.25, 0.75, 0.269], ["Ga", 0.5, 0.0, 0.269], ["Ga", 0.75, 0.25, 0.269], ["Ga", 0.5, 0.5, 0.269], ["Ga", 0.75, 0.75, 0.269], ["As", 0.125, 0.375, 0.2242], ["As", 0.375, 0.125, 0.2242], ["As", 0.125, 0.875, 0.2242], ["As", 0.375, 0.625, 0.2242], ["As", 0.625, 0.375, 0.2242], ["As", 0.875, 0.125, 0.2242], ["As", 0.625, 0.875, 0.2242], ["As", 0.875, 0.625, 0.2242], ["Ga", 0.0, 0.25, 0.1793], ["Ga", 0.25, 0.0, 0.1793], ["Ga", 0.0, 0.75, 0.1793], ["Ga", 0.25, 0.5, 0.1793], ["Ga", 0.5, 0.25, 0.1793], ["Ga", 0.75, 0.0, 0.1793], ["Ga", 0.5, 0.75, 0.1793], ["Ga", 0.75, 0.5, 0.1793], ["As", 0.125, 0.125, 0.1345], ["As", 0.375, 0.375, 0.1345], ["As", 0.125, 0.625, 0.1345], ["As", 0.375, 0.875, 0.1345], ["As", 0.625, 0.125, 0.1345], ["As", 0.875, 0.375, 0.1345], ["As", 0.625, 0.625, 0.1345], ["As", 0.875, 0.875, 0.1345], ["Ga", 0.0048, 0.999, 0.0897], ["Ga", 0.2452, 0.2514, 0.0907], ["Ga", 0.0027, 0.5005, 0.0879], ["Ga", 0.2532, 0.7437, 0.0871], ["Ga", 0.5075, 0.9966, 0.0919], ["Ga", 0.7473, 0.2474, 0.0899], ["Ga", 0.501, 0.5015, 0.0873], ["Ga", 0.7528, 0.7464, 0.0892], ["As", 0.1179, 0.3653, 0.0423], ["As", 0.3805, 0.1254, 0.0526], ["As", 0.1288, 0.8739, 0.0426], ["As", 0.3826, 0.6267, 0.0371], ["As", 0.6225, 0.3686, 0.0427], ["As", 0.8754, 0.123, 0.0474], ["As", 0.632, 0.8772, 0.0453], ["As", 0.8791, 0.6279, 0.0421], ["Ga", 0.9544, 0.2711, 0.9989], ["Ga", 0.2742, 0.9956, 0.0064], ["Ga", 0.9829, 0.7757, 0.9972], ["Ga", 0.2692, 0.4655, 0.0013], ["Ga", 0.4816, 0.2493, 0.0013], ["Ga", 0.7776, 0.9809, 0.0009], ["Ga", 0.4876, 0.7959, 0.9966], ["Ga", 0.7608, 0.4861, 0.0011], ["O", 0.6831, 0.253, 0.9002], ["O", 0.3525, 0.3385, 0.9761], ["O", 0.0922, 0.3553, 0.8109], ["O", 0.1185, 0.9333, 0.8886], ["O", 0.2207, 0.595, 0.775], ["O", 0.8664, 0.8837, 0.4827], ["O", 0.8601, 0.3147, 0.7281], ["Sc", 0.7265, 0.347, 0.6058], ["O", 0.7132, 0.0701, 0.9578], ["O", 0.6388, 0.2711, 0.7337], ["O", 0.3563, 0.1864, 0.7432], ["Ta", 0.7434, 0.3621, 0.861], ["Sc", 0.7866, 0.8768, 0.5459], ["O", 0.191, 0.2958, 0.9041], ["O", 0.1889, 0.0454, 0.59], ["O", 0.1398, 0.5524, 0.5667], ["Sc", 0.4367, 0.034, 0.717], ["O", 0.3595, 0.5157, 0.5508], ["O", 0.8626, 0.0192, 0.887], ["Ta", 0.3604, 0.4794, 0.7712], ["O", 0.1419, 0.8105, 0.5604], ["Sc", 0.2085, 0.43, 0.5191], ["Ta", 0.6745, 0.6915, 0.614], ["O", 0.5375, 0.0673, 0.7788], ["O", 0.7961, 0.7308, 0.9012], ["O", 0.0731, 0.8768, 0.7574], ["Ta", 0.3675, 0.7456, 0.6521], ["O", 0.6812, 0.1702, 0.476], ["Sc", 0.1974, 0.2114, 0.7771], ["Ta", 0.7465, 0.3849, 0.7624], ["O", 0.8029, 0.7115, 0.5727], ["O", 0.7828, 0.6064, 0.6449], ["O", 0.888, 0.2758, 0.8745], ["O", 0.3514, 0.4031, 0.469], ["O", 0.847, 0.0563, 0.706], ["O", 0.5613, 0.5168, 0.4938], ["Sc", 0.9308, 0.6083, 0.6077], ["Ta", 0.0052, 0.9919, 0.7189], ["Sc", 0.7423, 0.198, 0.6871], ["Ta", 0.6199, 0.9618, 0.8155], ["Sc", 0.4879, 0.9885, 0.9211], ["O", 0.8635, 0.3867, 0.9761], ["O", 0.4503, 0.9165, 0.6545], ["O", 0.5775, 0.8047, 0.9459], ["O", 0.5131, 0.2947, 0.5461], ["Sc", 0.9862, 0.3715, 0.6797], ["O", 0.6032, 0.0132, 0.8705], ["Sc", 0.9077, 0.8019, 0.7899], ["Ta", 0.5112, 0.4616, 0.545], ["O", 0.6446, 0.3231, 0.8128], ["Sc", 0.312, 0.3077, 0.691], ["O", 0.3853, 0.3594, 0.8095], ["O", 0.3269, 0.7067, 0.7053], ["O", 0.6256, 0.815, 0.7348], ["O", 0.6865, 0.5262, 0.7468], ["O", 0.0395, 0.4974, 0.6386], ["Ta", 0.3308, 0.0173, 0.6218], ["Ta", 0.065, 0.8921, 0.608], ["Sc", 0.6078, 0.0028, 0.6215], ["O", 0.8847, 0.8851, 0.9723], ["O", 0.0458, 0.7376, 0.942], ["O", 0.77, 0.6927, 0.8058], ["O", 0.0102, 0.4941, 0.7243], ["O", 0.6263, 0.0389, 0.6901], ["O", 0.1999, 0.2579, 0.4975], ["Ta", 0.1975, 0.4468, 0.6186], ["O", 0.653, 0.8154, 0.5032], ["Ta", 0.0808, 0.4988, 0.7752], ["O", 0.4572, 0.0322, 0.5835], ["O", 0.867, 0.4596, 0.5738], ["O", 0.5226, 0.6855, 0.6427], ["Ta", 0.7313, 0.906, 0.7052], ["O", 0.3906, 0.9162, 0.9764], ["Sc", 0.2376, 0.7994, 0.7567], ["O", 0.0587, 0.9762, 0.6645], ["O", 0.5306, 0.6418, 0.8817], ["Ta", 0.2476, 0.6866, 0.5561], ["Ta", 0.2971, 0.2045, 0.9356], ["Sc", 0.5042, 0.8753, 0.533], ["O", 0.6552, 0.1925, 0.6275], ["O", 0.6959, 0.043, 0.5587], ["O", 0.3203, 0.9316, 0.7346], ["O", 0.274, 0.6342, 0.6205], ["O", 0.9469, 0.1758, 0.9507], ["O", 0.3912, 0.7701, 0.5644], ["Ta", 0.8974, 0.3607, 0.5284], ["Ta", 0.8142, 0.1451, 0.9181], ["O", 0.0242, 0.5196, 0.8828], ["Ta", 0.1316, 0.6181, 0.913], ["O", 0.3507, 0.1327, 0.663], ["O", 0.3941, 0.8616, 0.475], ["O", 0.5467, 0.8156, 0.8158], ["O", 0.2205, 0.3842, 0.7453], ["Sc", 0.8695, 0.6202, 0.8506], ["O", 0.2478, 0.868, 0.6345], ["O", 0.7222, 0.8441, 0.6512], ["O", 0.2735, 0.8367, 0.8175], ["O", 0.0119, 0.7534, 0.6293], ["O", 0.151, 0.3213, 0.662], ["O", 0.3901, 0.8796, 0.8839], ["O", 0.0761, 0.0373, 0.4988], ["O", 0.7413, 0.2892, 0.5438], ["O", 0.9598, 0.7808, 0.8499], ["O", 0.3378, 0.0872, 0.8945], ["Sc", 0.1279, 0.1485, 0.5391], ["O", 0.7362, 0.5126, 0.8833], ["O", 0.4529, 0.6094, 0.7928], ["O", 0.2547, 0.6575, 0.8795], ["O", 0.5073, 0.0468, 0.5024], ["O", 0.24, 0.6607, 0.4967], ["O", 0.622, 0.8453, 0.5836], ["O", 0.2091, 0.1124, 0.9707], ["O", 0.977, 0.2358, 0.548], ["Sc", 0.0512, 0.3442, 0.8717], ["O", 0.3445, 0.42, 0.6446], ["Ta", 0.2503, 0.9637, 0.8581], ["Sc", 0.4047, 0.7277, 0.8492], ["Sc", 0.6181, 0.678, 0.7758], ["O", 0.4461, 0.4075, 0.7295], ["O", 0.1988, 0.3356, 0.5748], ["O", 0.6162, 0.5237, 0.586], ["Sc", 0.5002, 0.2516, 0.7746], ["Ta", 0.6165, 0.1596, 0.5283], ["O", 0.9895, 0.6186, 0.7974], ["O", 0.1924, 0.5307, 0.9555], ["O", 0.8413, 0.428, 0.8127], ["O", 0.2171, 0.0914, 0.8216], ["O", 0.0768, 0.1275, 0.7402], ["O", 0.9325, 0.9415, 0.58], ["O", 0.88, 0.8499, 0.7254], ["O", 0.6615, 0.5708, 0.9659], ["O", 0.8408, 0.3131, 0.6486], ["Sc", 0.9445, 0.8684, 0.9031], ["O", 0.028, 0.4541, 0.5008], ["Ta", 0.6513, 0.6702, 0.9196], ["O", 0.4659, 0.1599, 0.9519], ["O", 0.7739, 0.9421, 0.7971], ["O", 0.8496, 0.3656, 0.4667]]}, "definitions": "The barrier for holes is the channel's valence edge less the insulator's, and that for electrons is the insulator's conduction edge less the channel's. By our own rule, the glass's valence edge passes over one filled level for every 20 anions, which in oxides usually puts it 0.2 to 0.7 eV under the highest, and with nitrogen can put it further. Its conduction edge passes over up to as many empty levels that are spread over fewer than ten atoms.", "run_times": ["r²SCAN and HSE06 on the channel's crystal in our DFT code (8 atoms): 46 s on 16 vCPUs (Intel Xeon).", "melt, quench and vibrations of the glass with PET-MAD, 6 runs (102 atoms): 1,487 to 1,581 s each on 4 vCPUs (AMD EPYC).", "r²SCAN relaxation of the glass in our DFT code, 6 runs (102 atoms): 207 to 460 s each on 16 vCPUs (AMD EPYC).", "levels of the glass in our DFT code, once with HSE06 and twice with dielectric-dependent PBE0, 6 runs (102 atoms): 228 to 411 s each on 16 vCPUs (AMD EPYC).", "melt and quench of the insulator on the channel with PET-MAD, 10 runs (226 atoms): 925 to 1,587 s each on 16 vCPUs (AMD EPYC, Intel Xeon).", "r²SCAN relaxation of the stack in our DFT code, 10 runs (226 atoms): 257 to 800 s each on 16 vCPUs (AMD EPYC, Intel Xeon)."]}